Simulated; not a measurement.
{"formula": "SrPt3Si2", "space_group": "P6/mmm", "property": "band gap", "method": {"name": "HSE06, without phonons or spin–orbit coupling", "program": "dft", "known_error": "In our tests HSE06 closed several narrow gaps, of up to 0.3 eV, and an optical one of 0.75 eV. A zero can also be false where the real crystal has a lower symmetry."}, "values": {"band_gap_eV": 0.0, "band_gap_with_spin_orbit_eV": null}, "structure": {"cell": {"a": 5.715, "c": 3.737}, "sites": [["Sr", "1a", 0, 0, 0], ["Pt", "3g", 0.5, 0, 0.5], ["Si", "2c", "1/3", "2/3", 0]], "relaxed_in": "r²SCAN", "starting_structure": "a calculated one from the Alexandria database"}, "ground_state": {"method": "r²SCAN", "program": "dft", "energy_above_hull_meV_per_atom": 67, "band_gap_eV": 0.0, "band_gap_with_spin_orbit_eV": 0.0, "magnetic_order": "none"}, "notes_on_the_results": {"notes": ["HSE06 with spin–orbit coupling wasn't run, since so plain a metal would have no gap with it either."]}, "run_times": {"this_property": ["HSE06 single point with band energies (6 atoms, 175 k-points, bands at 7 k-points): 16 s on 16 vCPUs (AMD EPYC)."]}}